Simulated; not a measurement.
{"material": "amorphous Al₁O₁.₂₉N₀.₁₄ on 4H-SiC", "family": "amorphous insulators on GaN and silicon carbide", "design": {"channel": "4H-SiC", "host": "Al", "guest": "Al", "share": 0.2, "nitrogen": 0.1}, "what": "one periodic stack of amorphous Al₁O₁.₂₉N₀.₁₄ and 4H-SiC(0001), with two interfaces", "formula": "Al48C120H24N8O72Si120", "method": "Quenched from the melt with the learned potential PET-MAD, and partly relaxed in r²SCAN with the channel's inner planes held. The barriers use this stack's line-up, HSE06 edges for the channel, and dielectric-dependent PBE0 edges for the vibrating glass. The channel is two mirrored halves, whose backs are capped with hydrogen and face each other across a gap.", "check_against_measurements": {"summary": "Barriers for holes were compared with 18 photoemission values from three groups, mostly of simple oxides on GaN. A change of insulator within one group's values was 0.63 eV off, against 1.03 eV for predicting no change, but among the metal oxides alone it was hardly better than predicting no change. Barriers for electrons failed the same check (1.6 eV off, no better than no change), and oxynitrides, the interface's own dipole and the other properties are unchecked.", "properties": {"barrier for holes": {"bar": "missed, with an error in a change of 0.63 eV, where 0.5 was allowed and predicting no change gives 1.03", "least_change_taken_as_resolved": "0.65 eV"}}, "failed": {"barrier for electrons": "an error in a change of 1.63 eV, against a bar of 0.50 and 1.60 for predicting no change"}}, "known_limit": "Against 12 measured cases on GaN and SiC, ten of this method's conduction edges were within about 0.8 eV, as often high as low. MgO's was about 3 eV too low, and that of an oxide of Al and Ti 1.5 eV too high. So a change in the barrier for electrons between insulators was no better than predicting none.", "caveats": ["By our own rule, a cell is partly crystallised if its cations' strongest Bragg peak is over half a perfect crystal's. Glassy ones have 0.15 to 0.4 of it, and some lie between.", "The hybrid's gaps of these glasses can miss those of real films by about 2 eV either way. Silica's is 9.9 eV against a measured 8.9 (Afanas'ev and Stesmans, 2000), and MgO's barriers on GaN are 2.3 eV for holes and 0.1 for electrons, against a measured 1.2 and 2.8 (Supardan and colleagues, 2019)."], "against_photoemission": "This very pair wasn't compared. In the check's Al₂O₃ on 4H-SiC, the insulator's conduction edge over the channel's valence edge is 0.82 eV below one group's measured value, and the barrier for holes is 0.71 eV above one group's measured value. Nitrogen moves the valence edge, and this design may miss by another amount.", "quench_ps": 13.8, "partly_crystallised": false, "strongest_bragg_peak_of_the_cations": 0.177, "barriers_ev": {"electrons": 0.685, "holes": 2.656}, "r2scan_gap_at_one_k_point_ev": 2.65, "largest_force_left_ev_angstrom": 0.103, "structure_from_learned_potential": {"lattice_angstrom": [[9.228, 5.328, 0.0], [-9.228, 5.328, 0.0], [0.0, 0.0, 44.689]], "sites_fractional": [["Si", 0.9967, 0.5025, 0.6138], ["Si", 0.1605, 0.8291, 0.6158], ["Si", 0.0034, 0.0039, 0.6133], ["Si", 0.1655, 0.3408, 0.6127], ["Si", 0.3374, 0.6737, 0.6137], ["Si", 0.3318, 0.1682, 0.6139], ["Si", 0.4954, 0.5, 0.6131], ["Si", 0.6694, 0.8411, 0.6121], ["Si", 0.5035, 0.0025, 0.6146], ["Si", 0.6641, 0.3335, 0.6112], ["Si", 0.8288, 0.6667, 0.6122], ["Si", 0.8371, 0.1747, 0.6139], ["C", 0.1653, 0.6673, 0.6004], ["C", 0.3306, 0.9981, 0.6016], ["C", 0.1664, 0.1705, 0.5996], ["C", 0.3338, 0.5042, 0.5993], ["C", 0.5024, 0.8377, 0.5986], ["C", 0.4974, 0.3344, 0.599], ["C", 0.6636, 0.6681, 0.5997], ["C", 0.8384, 0.0066, 0.5993], ["C", 0.6675, 0.1689, 0.5989], ["C", 0.832, 0.5026, 0.5985], ["C", 0.9977, 0.8342, 0.5998], ["C", 0.9997, 0.3394, 0.5988], ["Si", 0.1663, 0.6667, 0.5575], ["Si", 0.3326, 0.9991, 0.558], ["Si", 0.1662, 0.167, 0.557], ["Si", 0.3335, 0.5008, 0.5569], ["Si", 0.5003, 0.8343, 0.5568], ["Si", 0.4991, 0.3331, 0.5567], ["Si", 0.6659, 0.6667, 0.5568], ["Si", 0.8346, 0.0017, 0.5569], ["Si", 0.6668, 0.1666, 0.5569], ["Si", 0.8336, 0.5005, 0.5565], ["Si", 0.9998, 0.8336, 0.5571], ["Si", 0.9997, 0.3346, 0.5568], ["C", 0.1667, 0.5, 0.5429], ["C", 0.3333, 0.8333, 0.5429], ["C", 0.1667, 1.0, 0.5429], ["C", 0.3333, 0.3333, 0.5429], ["C", 0.5, 0.6667, 0.5429], ["C", 0.5, 0.1667, 0.5429], ["C", 0.6667, 0.5, 0.5429], ["C", 0.8333, 0.8333, 0.5429], ["C", 0.6667, 1.0, 0.5429], ["C", 0.8333, 0.3333, 0.5429], ["C", 0.0, 0.6667, 0.5429], ["C", 0.0, 0.1667, 0.5429], ["Si", 0.1667, 0.5, 0.5005], ["Si", 0.3333, 0.8333, 0.5005], ["Si", 0.1667, 1.0, 0.5005], ["Si", 0.3333, 0.3333, 0.5005], ["Si", 0.5, 0.6667, 0.5005], ["Si", 0.5, 0.1667, 0.5005], ["Si", 0.6667, 0.5, 0.5005], ["Si", 0.8333, 0.8333, 0.5005], ["Si", 0.6667, 1.0, 0.5005], ["Si", 0.8333, 0.3333, 0.5005], ["Si", 0.0, 0.6667, 0.5005], ["Si", 0.0, 0.1667, 0.5005], ["C", 0.1667, 0.6667, 0.4864], ["C", 0.3333, 0.0, 0.4864], ["C", 0.1667, 0.1667, 0.4864], ["C", 0.3333, 0.5, 0.4864], ["C", 0.5, 0.8333, 0.4864], ["C", 0.5, 0.3333, 0.4864], ["C", 0.6667, 0.6667, 0.4864], ["C", 0.8333, 0.0, 0.4864], ["C", 0.6667, 0.1667, 0.4864], ["C", 0.8333, 0.5, 0.4864], ["C", 0.0, 0.8333, 0.4864], ["C", 0.0, 0.3333, 0.4864], ["Si", 0.1667, 0.6667, 0.4442], ["Si", 0.3333, 0.0, 0.4442], ["Si", 0.1667, 0.1667, 0.4442], ["Si", 0.3333, 0.5, 0.4442], ["Si", 0.5, 0.8333, 0.4442], ["Si", 0.5, 0.3333, 0.4442], ["Si", 0.6667, 0.6667, 0.4442], ["Si", 0.8333, 0.0, 0.4442], ["Si", 0.6667, 0.1667, 0.4442], ["Si", 0.8333, 0.5, 0.4442], ["Si", 0.0, 0.8333, 0.4442], ["Si", 0.0, 0.3333, 0.4442], ["C", 1.0, 0.5, 0.4302], ["C", 0.1667, 0.8333, 0.4302], ["C", 0.0, 0.0, 0.4302], ["C", 0.1667, 0.3333, 0.4302], ["C", 0.3333, 0.6667, 0.4302], ["C", 0.3333, 0.1667, 0.4302], ["C", 0.5, 0.5, 0.4302], ["C", 0.6667, 0.8333, 0.4302], ["C", 0.5, 1.0, 0.4302], ["C", 0.6667, 0.3333, 0.4302], ["C", 0.8333, 0.6667, 0.4302], ["C", 0.8333, 0.1667, 0.4302], ["Si", 1.0, 0.5, 0.3879], ["Si", 0.1667, 0.8333, 0.3879], ["Si", 0.0, 0.0, 0.3879], ["Si", 0.1667, 0.3333, 0.3879], ["Si", 0.3333, 0.6667, 0.3879], ["Si", 0.3333, 0.1667, 0.3879], ["Si", 0.5, 0.5, 0.3879], ["Si", 0.6667, 0.8333, 0.3879], ["Si", 0.5, 1.0, 0.3879], ["Si", 0.6667, 0.3333, 0.3879], ["Si", 0.8333, 0.6667, 0.3879], ["Si", 0.8333, 0.1667, 0.3879], ["C", 0.1667, 0.6667, 0.3737], ["C", 0.3333, 0.0, 0.3737], ["C", 0.1667, 0.1667, 0.3737], ["C", 0.3333, 0.5, 0.3737], ["C", 0.5, 0.8333, 0.3737], ["C", 0.5, 0.3333, 0.3737], ["C", 0.6667, 0.6667, 0.3737], ["C", 0.8333, 0.0, 0.3737], ["C", 0.6667, 0.1667, 0.3737], ["C", 0.8333, 0.5, 0.3737], ["C", 0.0, 0.8333, 0.3737], ["C", 0.0, 0.3333, 0.3737], ["H", 0.1667, 0.6667, 0.3498], ["H", 0.3333, 0.0, 0.3498], ["H", 0.1667, 0.1667, 0.3498], ["H", 0.3333, 0.5, 0.3498], ["H", 0.5, 0.8333, 0.3498], ["H", 0.5, 0.3333, 0.3498], ["H", 0.6667, 0.6667, 0.3498], ["H", 0.8333, 0.0, 0.3498], ["H", 0.6667, 0.1667, 0.3498], ["H", 0.8333, 0.5, 0.3498], ["H", 0.0, 0.8333, 0.3498], ["H", 0.0, 0.3333, 0.3498], ["Si", 0.0, 0.4987, 0.9996], ["Si", 0.1685, 0.8325, 0.9986], ["Si", 0.0023, 0.0032, 0.0002], ["Si", 0.1705, 0.3362, 0.9991], ["Si", 0.3354, 0.6693, 0.0003], ["Si", 0.3328, 0.1636, 0.9989], ["Si", 0.4988, 0.5014, 0.9996], ["Si", 0.6674, 0.8362, 0.9999], ["Si", 0.5018, 0.0011, 1.0], ["Si", 0.6693, 0.3347, 0.9995], ["Si", 0.8355, 0.668, 0.9998], ["Si", 0.8371, 0.1697, 0.0004], ["C", 0.1665, 0.6665, 0.0137], ["C", 0.334, 0.0003, 0.0135], ["C", 0.1707, 0.1692, 0.0136], ["C", 0.3349, 0.5021, 0.0141], ["C", 0.5006, 0.8357, 0.0148], ["C", 0.4997, 0.3327, 0.012], ["C", 0.6666, 0.6666, 0.0133], ["C", 0.8353, 0.0014, 0.0143], ["C", 0.6675, 0.1689, 0.014], ["C", 0.8328, 0.4998, 0.0139], ["C", 0.0026, 0.8347, 0.0132], ["C", 0.0039, 0.3347, 0.0138], ["Si", 0.1666, 0.6668, 0.056], ["Si", 0.3332, 0.9999, 0.056], ["Si", 0.1676, 0.1672, 0.0561], ["Si", 0.3335, 0.5006, 0.0563], ["Si", 0.5001, 0.834, 0.0565], ["Si", 0.4998, 0.333, 0.0558], ["Si", 0.6665, 0.6667, 0.056], ["Si", 0.8336, 0.0001, 0.0563], ["Si", 0.6667, 0.167, 0.0563], ["Si", 0.833, 0.4996, 0.0562], ["Si", 0.0006, 0.8334, 0.0559], ["Si", 0.001, 0.3336, 0.0561], ["C", 0.1667, 0.5, 0.0703], ["C", 0.3333, 0.8333, 0.0703], ["C", 0.1667, 1.0, 0.0703], ["C", 0.3333, 0.3333, 0.0703], ["C", 0.5, 0.6667, 0.0703], ["C", 0.5, 0.1667, 0.0703], ["C", 0.6667, 0.5, 0.0703], ["C", 0.8333, 0.8333, 0.0703], ["C", 0.6667, 1.0, 0.0703], ["C", 0.8333, 0.3333, 0.0703], ["C", 0.0, 0.6667, 0.0703], ["C", 0.0, 0.1667, 0.0703], ["Si", 0.1667, 0.5, 0.1127], ["Si", 0.3333, 0.8333, 0.1127], ["Si", 0.1667, 1.0, 0.1127], ["Si", 0.3333, 0.3333, 0.1127], ["Si", 0.5, 0.6667, 0.1127], ["Si", 0.5, 0.1667, 0.1127], ["Si", 0.6667, 0.5, 0.1127], ["Si", 0.8333, 0.8333, 0.1127], ["Si", 0.6667, 1.0, 0.1127], ["Si", 0.8333, 0.3333, 0.1127], ["Si", 0.0, 0.6667, 0.1127], ["Si", 0.0, 0.1667, 0.1127], ["C", 0.1667, 0.6667, 0.1268], ["C", 0.3333, 0.0, 0.1268], ["C", 0.1667, 0.1667, 0.1268], ["C", 0.3333, 0.5, 0.1268], ["C", 0.5, 0.8333, 0.1268], ["C", 0.5, 0.3333, 0.1268], ["C", 0.6667, 0.6667, 0.1268], ["C", 0.8333, 0.0, 0.1268], ["C", 0.6667, 0.1667, 0.1268], ["C", 0.8333, 0.5, 0.1268], ["C", 0.0, 0.8333, 0.1268], ["C", 0.0, 0.3333, 0.1268], ["Si", 0.1667, 0.6667, 0.169], ["Si", 0.3333, 0.0, 0.169], ["Si", 0.1667, 0.1667, 0.169], ["Si", 0.3333, 0.5, 0.169], ["Si", 0.5, 0.8333, 0.169], ["Si", 0.5, 0.3333, 0.169], ["Si", 0.6667, 0.6667, 0.169], ["Si", 0.8333, 0.0, 0.169], ["Si", 0.6667, 0.1667, 0.169], ["Si", 0.8333, 0.5, 0.169], ["Si", 0.0, 0.8333, 0.169], ["Si", 0.0, 0.3333, 0.169], ["C", 1.0, 0.5, 0.183], ["C", 0.1667, 0.8333, 0.183], ["C", 0.0, 0.0, 0.183], ["C", 0.1667, 0.3333, 0.183], ["C", 0.3333, 0.6667, 0.183], ["C", 0.3333, 0.1667, 0.183], ["C", 0.5, 0.5, 0.183], ["C", 0.6667, 0.8333, 0.183], ["C", 0.5, 1.0, 0.183], ["C", 0.6667, 0.3333, 0.183], ["C", 0.8333, 0.6667, 0.183], ["C", 0.8333, 0.1667, 0.183], ["Si", 1.0, 0.5, 0.2254], ["Si", 0.1667, 0.8333, 0.2254], ["Si", 0.0, 0.0, 0.2254], ["Si", 0.1667, 0.3333, 0.2254], ["Si", 0.3333, 0.6667, 0.2254], ["Si", 0.3333, 0.1667, 0.2254], ["Si", 0.5, 0.5, 0.2254], ["Si", 0.6667, 0.8333, 0.2254], ["Si", 0.5, 1.0, 0.2254], ["Si", 0.6667, 0.3333, 0.2254], ["Si", 0.8333, 0.6667, 0.2254], ["Si", 0.8333, 0.1667, 0.2254], ["C", 0.1667, 0.6667, 0.2395], ["C", 0.3333, 0.0, 0.2395], ["C", 0.1667, 0.1667, 0.2395], ["C", 0.3333, 0.5, 0.2395], ["C", 0.5, 0.8333, 0.2395], ["C", 0.5, 0.3333, 0.2395], ["C", 0.6667, 0.6667, 0.2395], ["C", 0.8333, 0.0, 0.2395], ["C", 0.6667, 0.1667, 0.2395], ["C", 0.8333, 0.5, 0.2395], ["C", 0.0, 0.8333, 0.2395], ["C", 0.0, 0.3333, 0.2395], ["H", 0.1667, 0.6667, 0.2634], ["H", 0.3333, 0.0, 0.2634], ["H", 0.1667, 0.1667, 0.2634], ["H", 0.3333, 0.5, 0.2634], ["H", 0.5, 0.8333, 0.2634], ["H", 0.5, 0.3333, 0.2634], ["H", 0.6667, 0.6667, 0.2634], ["H", 0.8333, 0.0, 0.2634], ["H", 0.6667, 0.1667, 0.2634], ["H", 0.8333, 0.5, 0.2634], ["H", 0.0, 0.8333, 0.2634], ["H", 0.0, 0.3333, 0.2634], ["O", 0.2353, 0.7124, 0.7064], ["O", 0.4448, 0.4922, 0.7982], ["O", 0.0385, 0.9245, 0.9134], ["O", 0.7038, 0.1897, 0.6983], ["O", 0.4252, 0.9239, 0.8503], ["O", 0.3422, 0.68, 0.9636], ["Al", 0.2716, 0.1275, 0.8165], ["Al", 0.8479, 0.4603, 0.9394], ["O", 0.0697, 0.5065, 0.8681], ["Al", 0.7138, 0.8955, 0.7219], ["Al", 0.7741, 0.3483, 0.8306], ["O", 0.2179, 0.8868, 0.7572], ["Al", 0.5687, 0.2102, 0.7814], ["O", 0.1808, 0.2392, 0.6924], ["O", 0.6231, 0.0855, 0.7959], ["O", 0.9699, 0.5037, 0.6518], ["Al", 0.6864, 0.7634, 0.8447], ["O", 0.5828, 0.8024, 0.8718], ["O", 0.6917, 0.8622, 0.6483], ["O", 0.237, 0.2394, 0.913], ["Al", 0.5716, 0.551, 0.8927], ["O", 0.9262, 0.6186, 0.9151], ["O", 0.8532, 0.0102, 0.8025], ["Al", 0.3882, 0.9709, 0.884], ["O", 0.8488, 0.0287, 0.6953], ["O", 0.7457, 0.7538, 0.6992], ["N", 0.4184, 0.5725, 0.9109], ["O", 0.7813, 0.8196, 0.7519], ["O", 0.7283, 0.0386, 0.9095], ["Al", 0.9715, 0.6571, 0.671], ["O", 0.1888, 0.8371, 0.9618], ["Al", 0.0591, 0.9253, 0.8723], ["O", 0.0176, 0.0137, 0.9641], ["O", 0.324, 0.1733, 0.65], ["O", 0.7274, 0.2033, 0.8534], ["Al", 0.3876, 0.7234, 0.6866], ["Al", 0.3183, 0.411, 0.9351], ["Al", 0.8131, 0.3369, 0.672], ["O", 0.2681, 0.0411, 0.8812], ["O", 0.8172, 0.6567, 0.6506], ["O", 0.5252, 0.0065, 0.6502], ["Al", 0.7155, 0.1886, 0.8915], ["O", 0.2454, 0.1894, 0.7801], ["Al", 0.8223, 0.2211, 0.7297], ["Al", 0.8353, 0.8857, 0.671], ["O", 0.2087, 0.4182, 0.7505], ["O", 0.9355, 0.2363, 0.7623], ["O", 0.5875, 0.7752, 0.8102], ["Al", 0.9222, 0.6814, 0.8295], ["O", 0.5603, 0.8661, 0.6986], ["Al", 0.0556, 0.4079, 0.7771], ["N", 0.8464, 0.1918, 0.6521], ["Al", 0.164, 0.5136, 0.7221], ["O", 0.8245, 0.5117, 0.849], ["Al", 0.9472, 0.553, 0.8805], ["Al", 0.3928, 0.6361, 0.8117], ["O", 0.9885, 0.7385, 0.7078], ["Al", 0.567, 0.6762, 0.9412], ["Al", 0.1669, 0.7263, 0.7776], ["Al", 0.8923, 0.7543, 0.9287], ["O", 0.4876, 0.5045, 0.962], ["O", 0.668, 0.3451, 0.6481], ["Al", 0.5259, 0.4314, 0.8259], ["O", 0.6257, 0.3532, 0.8089], ["Al", 0.6834, 0.0121, 0.9485], ["N", 0.6598, 0.842, 0.9622], ["Al", 0.8282, 0.7085, 0.728], ["O", 0.1235, 0.8036, 0.6519], ["Al", 0.6452, 0.4794, 0.6698], ["Al", 0.6702, 0.0344, 0.6739], ["Al", 0.3539, 0.2356, 0.8834], ["Al", 0.3347, 0.8238, 0.9462], ["Al", 0.3987, 0.6938, 0.8837], ["O", 0.3321, 0.5899, 0.8496], ["N", 0.0679, 0.5582, 0.754], ["O", 0.7816, 0.4717, 0.6942], ["N", 0.5037, 0.0045, 0.9599], ["Al", 0.8816, 0.5048, 0.7695], ["O", 0.9892, 0.3522, 0.704], ["O", 0.3891, 0.0719, 0.801], ["O", 0.8993, 0.3934, 0.8008], ["O", 0.3516, 0.6897, 0.6491], ["Al", 0.1452, 0.4345, 0.8457], ["O", 0.7422, 0.3161, 0.752], ["Al", 0.6369, 0.3775, 0.7272], ["O", 0.3266, 0.5412, 0.6994], ["O", 0.1629, 0.3547, 0.6488], ["Al", 0.3535, 0.4043, 0.6834], ["O", 0.1866, 0.3393, 0.9629], ["O", 0.8207, 0.3602, 0.9064], ["O", 0.1057, 0.0173, 0.8337], ["O", 0.0101, 0.9978, 0.6524], ["O", 0.1953, 0.4568, 0.8048], ["O", 0.8254, 0.165, 0.9644], ["O", 0.4808, 0.2294, 0.7494], ["O", 0.0286, 0.7535, 0.8616], ["Al", 0.4503, 0.9489, 0.813], ["Al", 0.7545, 0.8245, 0.7901], ["Al", 0.7431, 0.8912, 0.8943], ["O", 0.0592, 0.2482, 0.844], ["Al", 0.194, 0.0903, 0.6779], ["N", 0.8669, 0.921, 0.8636], ["O", 0.4963, 0.4913, 0.6508], ["O", 0.3347, 0.7647, 0.7969], ["O", 0.8389, 0.6612, 0.9635], ["O", 0.5934, 0.5694, 0.8531], ["Al", 0.1507, 0.08, 0.9369], ["Al", 0.784, 0.0997, 0.7811], ["Al", 0.5099, 0.1708, 0.9434], ["O", 0.5271, 0.1235, 0.9052], ["O", 0.3379, 0.1557, 0.9593], ["O", 0.9961, 0.6751, 0.7951], ["O", 0.9844, 0.4884, 0.9638], ["O", 0.3732, 0.2747, 0.8426], ["N", 0.7162, 0.7174, 0.9127], ["N", 0.2353, 0.0244, 0.7102], ["Al", 0.9647, 0.0669, 0.8364], ["O", 0.7131, 0.0288, 0.7455], ["O", 0.6662, 0.3313, 0.9605], ["Al", 0.2915, 0.0874, 0.7484], ["O", 0.5187, 0.4087, 0.701], ["Al", 0.2821, 0.3716, 0.7794], ["Al", 0.0215, 0.243, 0.6762], ["Al", 0.1795, 0.8384, 0.7176], ["O", 0.7572, 0.5507, 0.7497], ["O", 0.3478, 0.8122, 0.906], ["O", 0.7977, 0.7312, 0.8161], ["O", 0.5145, 0.3689, 0.8992]]}, "structure_after_r2scan": {"lattice_angstrom": [[9.228, 5.328, 0.0], [-9.228, 5.328, 0.0], [0.0, 0.0, 44.689]], "sites_fractional": [["Si", 0.9962, 0.5, 0.6138], ["Si", 0.1602, 0.8274, 0.6156], ["Si", 0.0023, 0.001, 0.613], ["Si", 0.1653, 0.3385, 0.6129], ["Si", 0.3365, 0.6714, 0.6138], ["Si", 0.3312, 0.1665, 0.6141], ["Si", 0.495, 0.498, 0.6131], ["Si", 0.6681, 0.8388, 0.612], ["Si", 0.5031, 0.0008, 0.6147], ["Si", 0.6633, 0.3311, 0.6111], ["Si", 0.8282, 0.6642, 0.6121], ["Si", 0.8363, 0.172, 0.6139], ["C", 0.165, 0.6655, 0.6004], ["C", 0.3306, 0.9971, 0.6017], ["C", 0.1658, 0.1686, 0.5997], ["C", 0.3331, 0.5023, 0.5994], ["C", 0.5014, 0.8357, 0.5987], ["C", 0.4969, 0.3325, 0.5991], ["C", 0.6632, 0.6665, 0.5998], ["C", 0.8373, 0.0041, 0.5992], ["C", 0.6669, 0.1671, 0.5989], ["C", 0.8314, 0.5004, 0.5986], ["C", 0.9972, 0.832, 0.5997], ["C", 0.9996, 0.3373, 0.599], ["Si", 0.1663, 0.6663, 0.5575], ["Si", 0.3327, 0.9988, 0.5581], ["Si", 0.1661, 0.1667, 0.5571], ["Si", 0.3334, 0.5005, 0.557], ["Si", 0.5002, 0.8339, 0.5569], ["Si", 0.4989, 0.3327, 0.5568], ["Si", 0.6657, 0.6663, 0.5569], ["Si", 0.8345, 0.0014, 0.5569], ["Si", 0.6667, 0.1663, 0.5569], ["Si", 0.8335, 0.5001, 0.5565], ["Si", 0.9996, 0.8331, 0.557], ["Si", 0.9997, 0.3343, 0.5569], ["C", 0.1667, 0.5, 0.5429], ["C", 0.3333, 0.8333, 0.5429], ["C", 0.1667, 1.0, 0.5429], ["C", 0.3333, 0.3333, 0.5429], ["C", 0.5, 0.6667, 0.5429], ["C", 0.5, 0.1667, 0.5429], ["C", 0.6667, 0.5, 0.5429], ["C", 0.8333, 0.8333, 0.5429], ["C", 0.6667, 1.0, 0.5429], ["C", 0.8333, 0.3333, 0.5429], ["C", 0.0, 0.6667, 0.5429], ["C", 0.0, 0.1667, 0.5429], ["Si", 0.1667, 0.5, 0.5005], ["Si", 0.3333, 0.8333, 0.5005], ["Si", 0.1667, 1.0, 0.5005], ["Si", 0.3333, 0.3333, 0.5005], ["Si", 0.5, 0.6667, 0.5005], ["Si", 0.5, 0.1667, 0.5005], ["Si", 0.6667, 0.5, 0.5005], ["Si", 0.8333, 0.8333, 0.5005], ["Si", 0.6667, 1.0, 0.5005], ["Si", 0.8333, 0.3333, 0.5005], ["Si", 0.0, 0.6667, 0.5005], ["Si", 0.0, 0.1667, 0.5005], ["C", 0.1667, 0.6667, 0.4864], ["C", 0.3333, 0.0, 0.4864], ["C", 0.1667, 0.1667, 0.4864], ["C", 0.3333, 0.5, 0.4864], ["C", 0.5, 0.8333, 0.4864], ["C", 0.5, 0.3333, 0.4864], ["C", 0.6667, 0.6667, 0.4864], ["C", 0.8333, 0.0, 0.4864], ["C", 0.6667, 0.1667, 0.4864], ["C", 0.8333, 0.5, 0.4864], ["C", 0.0, 0.8333, 0.4864], ["C", 0.0, 0.3333, 0.4864], ["Si", 0.1667, 0.6667, 0.4442], ["Si", 0.3333, 0.0, 0.4442], ["Si", 0.1667, 0.1667, 0.4442], ["Si", 0.3333, 0.5, 0.4442], ["Si", 0.5, 0.8333, 0.4442], ["Si", 0.5, 0.3333, 0.4442], ["Si", 0.6667, 0.6667, 0.4442], ["Si", 0.8333, 0.0, 0.4442], ["Si", 0.6667, 0.1667, 0.4442], ["Si", 0.8333, 0.5, 0.4442], ["Si", 0.0, 0.8333, 0.4442], ["Si", 0.0, 0.3333, 0.4442], ["C", 1.0, 0.5, 0.4302], ["C", 0.1667, 0.8333, 0.4302], ["C", 0.0, 0.0, 0.4302], ["C", 0.1667, 0.3333, 0.4302], ["C", 0.3333, 0.6667, 0.4302], ["C", 0.3333, 0.1667, 0.4302], ["C", 0.5, 0.5, 0.4302], ["C", 0.6667, 0.8333, 0.4302], ["C", 0.5, 1.0, 0.4302], ["C", 0.6667, 0.3333, 0.4302], ["C", 0.8333, 0.6667, 0.4302], ["C", 0.8333, 0.1667, 0.4302], ["Si", 1.0, 0.5, 0.3879], ["Si", 0.1667, 0.8333, 0.3879], ["Si", 0.0, 0.0, 0.3879], ["Si", 0.1667, 0.3333, 0.3879], ["Si", 0.3333, 0.6667, 0.3879], ["Si", 0.3333, 0.1667, 0.3879], ["Si", 0.5, 0.5, 0.3879], ["Si", 0.6667, 0.8333, 0.3879], ["Si", 0.5, 1.0, 0.3879], ["Si", 0.6667, 0.3333, 0.3879], ["Si", 0.8333, 0.6667, 0.3879], ["Si", 0.8333, 0.1667, 0.3879], ["C", 0.1667, 0.6667, 0.3737], ["C", 0.3333, 0.0, 0.3737], ["C", 0.1667, 0.1667, 0.3737], ["C", 0.3333, 0.5, 0.3737], ["C", 0.5, 0.8333, 0.3737], ["C", 0.5, 0.3333, 0.3737], ["C", 0.6667, 0.6667, 0.3737], ["C", 0.8333, 0.0, 0.3737], ["C", 0.6667, 0.1667, 0.3737], ["C", 0.8333, 0.5, 0.3737], ["C", 0.0, 0.8333, 0.3737], ["C", 0.0, 0.3333, 0.3737], ["H", 0.1667, 0.6667, 0.3498], ["H", 0.3333, 0.0, 0.3498], ["H", 0.1667, 0.1667, 0.3498], ["H", 0.3333, 0.5, 0.3498], ["H", 0.5, 0.8333, 0.3498], ["H", 0.5, 0.3333, 0.3498], ["H", 0.6667, 0.6667, 0.3498], ["H", 0.8333, 0.0, 0.3498], ["H", 0.6667, 0.1667, 0.3498], ["H", 0.8333, 0.5, 0.3498], ["H", 0.0, 0.8333, 0.3498], ["H", 0.0, 0.3333, 0.3498], ["Si", 0.9993, 0.4969, 0.9997], ["Si", 0.168, 0.8305, 0.9988], ["Si", 0.0019, 0.0011, 0.0001], ["Si", 0.1698, 0.3341, 0.9992], ["Si", 0.334, 0.6664, 0.0006], ["Si", 0.3321, 0.1616, 0.9991], ["Si", 0.4983, 0.499, 1.0], ["Si", 0.6663, 0.8331, 0.9998], ["Si", 0.5011, 0.9987, 0.0002], ["Si", 0.669, 0.3332, 0.9997], ["Si", 0.8354, 0.6667, 0.0001], ["Si", 0.8359, 0.1673, 0.0004], ["C", 0.1656, 0.6644, 0.0138], ["C", 0.3335, 0.9986, 0.0136], ["C", 0.17, 0.1673, 0.0136], ["C", 0.3343, 0.5001, 0.0142], ["C", 0.5, 0.8334, 0.0149], ["C", 0.4994, 0.3309, 0.0121], ["C", 0.6665, 0.6647, 0.0135], ["C", 0.8348, 0.9995, 0.0142], ["C", 0.6672, 0.1673, 0.014], ["C", 0.8325, 0.4984, 0.0139], ["C", 0.0024, 0.8334, 0.0134], ["C", 0.0029, 0.3326, 0.0137], ["Si", 0.1662, 0.6662, 0.056], ["Si", 0.3331, 0.9996, 0.0561], ["Si", 0.1675, 0.1668, 0.0561], ["Si", 0.3333, 0.5003, 0.0563], ["Si", 0.4999, 0.8336, 0.0565], ["Si", 0.4996, 0.3326, 0.0558], ["Si", 0.6664, 0.6664, 0.056], ["Si", 0.8336, 0.9997, 0.0562], ["Si", 0.6666, 0.1667, 0.0563], ["Si", 0.8329, 0.4993, 0.0562], ["Si", 0.0006, 0.8332, 0.0559], ["Si", 0.0008, 0.3331, 0.056], ["C", 0.1667, 0.5, 0.0703], ["C", 0.3333, 0.8333, 0.0703], ["C", 0.1667, 1.0, 0.0703], ["C", 0.3333, 0.3333, 0.0703], ["C", 0.5, 0.6667, 0.0703], ["C", 0.5, 0.1667, 0.0703], ["C", 0.6667, 0.5, 0.0703], ["C", 0.8333, 0.8333, 0.0703], ["C", 0.6667, 1.0, 0.0703], ["C", 0.8333, 0.3333, 0.0703], ["C", 0.0, 0.6667, 0.0703], ["C", 0.0, 0.1667, 0.0703], ["Si", 0.1667, 0.5, 0.1127], ["Si", 0.3333, 0.8333, 0.1127], ["Si", 0.1667, 1.0, 0.1127], ["Si", 0.3333, 0.3333, 0.1127], ["Si", 0.5, 0.6667, 0.1127], ["Si", 0.5, 0.1667, 0.1127], ["Si", 0.6667, 0.5, 0.1127], ["Si", 0.8333, 0.8333, 0.1127], ["Si", 0.6667, 1.0, 0.1127], ["Si", 0.8333, 0.3333, 0.1127], ["Si", 0.0, 0.6667, 0.1127], ["Si", 0.0, 0.1667, 0.1127], ["C", 0.1667, 0.6667, 0.1268], ["C", 0.3333, 0.0, 0.1268], ["C", 0.1667, 0.1667, 0.1268], ["C", 0.3333, 0.5, 0.1268], ["C", 0.5, 0.8333, 0.1268], ["C", 0.5, 0.3333, 0.1268], ["C", 0.6667, 0.6667, 0.1268], ["C", 0.8333, 0.0, 0.1268], ["C", 0.6667, 0.1667, 0.1268], ["C", 0.8333, 0.5, 0.1268], ["C", 0.0, 0.8333, 0.1268], ["C", 0.0, 0.3333, 0.1268], ["Si", 0.1667, 0.6667, 0.169], ["Si", 0.3333, 0.0, 0.169], ["Si", 0.1667, 0.1667, 0.169], ["Si", 0.3333, 0.5, 0.169], ["Si", 0.5, 0.8333, 0.169], ["Si", 0.5, 0.3333, 0.169], ["Si", 0.6667, 0.6667, 0.169], ["Si", 0.8333, 0.0, 0.169], ["Si", 0.6667, 0.1667, 0.169], ["Si", 0.8333, 0.5, 0.169], ["Si", 0.0, 0.8333, 0.169], ["Si", 0.0, 0.3333, 0.169], ["C", 1.0, 0.5, 0.183], ["C", 0.1667, 0.8333, 0.183], ["C", 0.0, 0.0, 0.183], ["C", 0.1667, 0.3333, 0.183], ["C", 0.3333, 0.6667, 0.183], ["C", 0.3333, 0.1667, 0.183], ["C", 0.5, 0.5, 0.183], ["C", 0.6667, 0.8333, 0.183], ["C", 0.5, 1.0, 0.183], ["C", 0.6667, 0.3333, 0.183], ["C", 0.8333, 0.6667, 0.183], ["C", 0.8333, 0.1667, 0.183], ["Si", 1.0, 0.5, 0.2254], ["Si", 0.1667, 0.8333, 0.2254], ["Si", 0.0, 0.0, 0.2254], ["Si", 0.1667, 0.3333, 0.2254], ["Si", 0.3333, 0.6667, 0.2254], ["Si", 0.3333, 0.1667, 0.2254], ["Si", 0.5, 0.5, 0.2254], ["Si", 0.6667, 0.8333, 0.2254], ["Si", 0.5, 1.0, 0.2254], ["Si", 0.6667, 0.3333, 0.2254], ["Si", 0.8333, 0.6667, 0.2254], ["Si", 0.8333, 0.1667, 0.2254], ["C", 0.1667, 0.6667, 0.2395], ["C", 0.3333, 0.0, 0.2395], ["C", 0.1667, 0.1667, 0.2395], ["C", 0.3333, 0.5, 0.2395], ["C", 0.5, 0.8333, 0.2395], ["C", 0.5, 0.3333, 0.2395], ["C", 0.6667, 0.6667, 0.2395], ["C", 0.8333, 0.0, 0.2395], ["C", 0.6667, 0.1667, 0.2395], ["C", 0.8333, 0.5, 0.2395], ["C", 0.0, 0.8333, 0.2395], ["C", 0.0, 0.3333, 0.2395], ["H", 0.1667, 0.6667, 0.2634], ["H", 0.3333, 0.0, 0.2634], ["H", 0.1667, 0.1667, 0.2634], ["H", 0.3333, 0.5, 0.2634], ["H", 0.5, 0.8333, 0.2634], ["H", 0.5, 0.3333, 0.2634], ["H", 0.6667, 0.6667, 0.2634], ["H", 0.8333, 0.0, 0.2634], ["H", 0.6667, 0.1667, 0.2634], ["H", 0.8333, 0.5, 0.2634], ["H", 0.0, 0.8333, 0.2634], ["H", 0.0, 0.3333, 0.2634], ["O", 0.2345, 0.7042, 0.7069], ["O", 0.4416, 0.4803, 0.7985], ["O", 0.0368, 0.9134, 0.9136], ["O", 0.7022, 0.1802, 0.6983], ["O", 0.4227, 0.9137, 0.8503], ["O", 0.3396, 0.6761, 0.964], ["Al", 0.2704, 0.1159, 0.8165], ["Al", 0.8458, 0.4465, 0.9393], ["O", 0.0677, 0.4932, 0.8685], ["Al", 0.7122, 0.886, 0.7217], ["Al", 0.7718, 0.3372, 0.8303], ["O", 0.2154, 0.8758, 0.7574], ["Al", 0.5675, 0.1991, 0.7811], ["O", 0.1763, 0.2297, 0.6925], ["O", 0.6214, 0.0736, 0.7953], ["O", 0.9676, 0.4987, 0.6518], ["Al", 0.6857, 0.7524, 0.8448], ["O", 0.5815, 0.7914, 0.8718], ["O", 0.6912, 0.8605, 0.6484], ["O", 0.2349, 0.2301, 0.9132], ["Al", 0.5702, 0.5416, 0.893], ["O", 0.917, 0.6035, 0.9151], ["O", 0.8518, 0.9976, 0.8024], ["Al", 0.3869, 0.962, 0.8839], ["O", 0.8462, 0.0202, 0.6951], ["O", 0.7461, 0.7467, 0.6989], ["N", 0.4177, 0.5639, 0.9112], ["O", 0.7757, 0.8054, 0.7518], ["O", 0.7263, 0.0289, 0.9093], ["Al", 0.9727, 0.6544, 0.6702], ["O", 0.1894, 0.835, 0.962], ["Al", 0.0565, 0.9134, 0.8724], ["O", 0.0182, 0.0105, 0.9641], ["O", 0.3231, 0.1719, 0.6504], ["O", 0.7245, 0.1922, 0.8531], ["Al", 0.3853, 0.7145, 0.6867], ["Al", 0.3176, 0.4028, 0.9355], ["Al", 0.8096, 0.329, 0.672], ["O", 0.2663, 0.0319, 0.8815], ["O", 0.8166, 0.6523, 0.6507], ["O", 0.5258, 0.0041, 0.6503], ["Al", 0.7135, 0.1768, 0.8912], ["O", 0.2433, 0.1785, 0.7802], ["Al", 0.8209, 0.2111, 0.7296], ["Al", 0.8338, 0.8783, 0.6706], ["O", 0.2095, 0.4115, 0.7508], ["O", 0.9349, 0.2269, 0.7623], ["O", 0.5859, 0.7625, 0.8104], ["Al", 0.9214, 0.6701, 0.83], ["O", 0.5581, 0.8563, 0.6988], ["Al", 0.0543, 0.3983, 0.7771], ["N", 0.8454, 0.1867, 0.6522], ["Al", 0.1621, 0.5049, 0.7222], ["O", 0.8238, 0.4995, 0.8492], ["Al", 0.9433, 0.5372, 0.881], ["Al", 0.3913, 0.625, 0.812], ["O", 0.9855, 0.7258, 0.7078], ["Al", 0.5663, 0.6696, 0.9413], ["Al", 0.1648, 0.7154, 0.7777], ["Al", 0.8893, 0.7432, 0.9287], ["O", 0.4873, 0.4993, 0.9623], ["O", 0.6661, 0.3398, 0.648], ["Al", 0.5244, 0.4206, 0.826], ["O", 0.6237, 0.3423, 0.8087], ["Al", 0.6818, 0.0064, 0.9484], ["N", 0.6582, 0.8366, 0.962], ["Al", 0.8244, 0.6964, 0.7277], ["O", 0.1231, 0.8008, 0.6517], ["Al", 0.6418, 0.4715, 0.67], ["Al", 0.6697, 0.0258, 0.6735], ["Al", 0.3515, 0.2263, 0.8835], ["Al", 0.334, 0.8195, 0.9464], ["Al", 0.397, 0.684, 0.8838], ["O", 0.3299, 0.5776, 0.8499], ["N", 0.066, 0.5483, 0.7541], ["O", 0.7746, 0.4594, 0.6946], ["N", 0.5029, 0.0004, 0.9601], ["Al", 0.8796, 0.4946, 0.7695], ["O", 0.9875, 0.3437, 0.7042], ["O", 0.3879, 0.0612, 0.8009], ["O", 0.8966, 0.3824, 0.8006], ["O", 0.3495, 0.6853, 0.6493], ["Al", 0.1435, 0.4213, 0.846], ["O", 0.7407, 0.3056, 0.7516], ["Al", 0.6342, 0.3659, 0.727], ["O", 0.3243, 0.5323, 0.6993], ["O", 0.1634, 0.3503, 0.6492], ["Al", 0.3479, 0.395, 0.6823], ["O", 0.1863, 0.3362, 0.963], ["O", 0.8216, 0.347, 0.9064], ["O", 0.1047, 0.0039, 0.8335], ["O", 0.0081, 0.9924, 0.6522], ["O", 0.1914, 0.443, 0.8051], ["O", 0.8214, 0.1602, 0.9643], ["O", 0.4789, 0.2174, 0.7491], ["O", 0.0274, 0.7416, 0.8621], ["Al", 0.4495, 0.9384, 0.8128], ["Al", 0.7521, 0.8111, 0.7901], ["Al", 0.7424, 0.8815, 0.8943], ["O", 0.0602, 0.2347, 0.8444], ["Al", 0.1932, 0.0832, 0.6781], ["N", 0.8658, 0.9087, 0.8637], ["O", 0.4955, 0.487, 0.6508], ["O", 0.3331, 0.7532, 0.797], ["O", 0.8397, 0.661, 0.964], ["O", 0.5927, 0.5583, 0.8533], ["Al", 0.1496, 0.0703, 0.9369], ["Al", 0.784, 0.0887, 0.781], ["Al", 0.5092, 0.1664, 0.9433], ["O", 0.5263, 0.1152, 0.9051], ["O", 0.3377, 0.1511, 0.9594], ["O", 0.9952, 0.6638, 0.7956], ["O", 0.9837, 0.4852, 0.9639], ["O", 0.3723, 0.2634, 0.8428], ["N", 0.7137, 0.7083, 0.9129], ["N", 0.2307, 0.0138, 0.7105], ["Al", 0.9635, 0.0536, 0.8363], ["O", 0.7141, 0.0193, 0.7453], ["O", 0.6652, 0.3269, 0.9604], ["Al", 0.2892, 0.0767, 0.7485], ["O", 0.5138, 0.3981, 0.7008], ["Al", 0.2796, 0.3607, 0.7795], ["Al", 0.0194, 0.2357, 0.6761], ["Al", 0.1761, 0.8284, 0.7178], ["O", 0.7545, 0.5396, 0.7497], ["O", 0.3478, 0.8048, 0.9062], ["O", 0.7971, 0.72, 0.8163], ["O", 0.512, 0.3592, 0.8996]]}, "definitions": "The barrier for holes is the channel's valence edge less the insulator's, and that for electrons is the insulator's conduction edge less the channel's. By our own rule, the glass's valence edge passes over one filled level for every 20 anions, which in oxides usually puts it 0.2 to 0.7 eV under the highest, and with nitrogen can put it further. Its conduction edge passes over up to as many empty levels that are spread over fewer than ten atoms.", "run_times": ["r²SCAN and HSE06 on the channel's crystal (8 atoms): 8 s on 16 vCPUs (Intel Xeon).", "melt, quench and vibrations of the glass with PET-MAD, 6 runs (124 atoms): 1,336 to 3,092 s each on 4 vCPUs (AMD EPYC, Intel Xeon).", "r²SCAN relaxation of the glass in the DFT code, 6 runs (124 atoms): 96 to 401 s each on 16 vCPUs (AMD EPYC, Intel Xeon).", "levels of the glass in the DFT code, once with HSE06 and twice with dielectric-dependent PBE0, 6 runs (124 atoms): 102 to 258 s each on 16 vCPUs (AMD EPYC, Intel Xeon).", "melt and quench of the insulator on the channel with PET-MAD, 10 runs (296 atoms): 964 to 4,364 s each on 16 vCPUs (AMD EPYC, Intel Xeon).", "r²SCAN relaxation of the stack in the DFT code, 10 runs (392 atoms): 112 to 339 s each on 16 vCPUs (AMD EPYC, Intel Xeon)."]}